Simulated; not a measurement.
{"material": "Fm-3m Rh(111) on I4/m Ti₅Se₄(100)", "family": "joints between two conductors", "design": {"substrate": "Ti5Se4", "film": "Rh", "fit": 1}, "method": "One abrupt interface between two stoichiometric slabs in vacuum, at 0 K, with the film strained to the substrate. Indices are on the axes of each space group's standard setting. Each crystal was relaxed beforehand in r²SCAN+rVV10 in VASP. The learned potential PET-MAD ranked its faces and endings, and with D3 chose the arrangement, and but for magnetic metals and some other magnets set the film's thinning and inner displacements and each slab's far face, which DFT holds as they are. r²SCAN+rVV10 in our DFT code (PAW, 480 eV, dipole correction) relaxed up to 6 Å on each side of the interface, and the same atoms of each slab alone, for up to three pairs of endings. The values are those of the pair with the highest work of separation less the cost of its two cuts, which is the potential's less what the bare slabs gain in DFT.", "check_against_measurements": {"summary": "The works were compared with published values for 30 pairs. The 6 pairs of solid elements, whose values rest on estimated surface energies, were 0.27 J/m² off (root mean square), but the 24 of a metal on a carbide, nitride or boride, mostly measured as liquid drops and then raised by 28% (the median by which the solid metals' calculated surface energies exceed their liquids' measured surface tensions), were 1.3 J/m² too high on average, and their differences hardly beat predicting none (1.15 against 1.26 J/m²). The work functions of 41 faces, nearly all of elements, were 0.31 eV off, and 0.11 eV too low on average. Works between other compounds, and the distance, are unchecked. About a fifth of the library was added after this comparison: most of its magnets, ordered alloys and semimetals, every crystal of over 24 atoms, and those with Pr, Nd or a noble gas.", "properties": {"work of separation": {"bar": "missed, with an error in a change of 1.18 J/m², against a bar of 0.45 and 1.44 for predicting no change", "least_change_taken_as_resolved": "1.45 J/m²"}, "contact potential": {"bar": "missed, with an error in a change of 0.41 eV, against a bar of 0.30 and 0.82 for predicting no change", "least_change_taken_as_resolved": "0.45 eV"}}}, "warnings": ["Nothing tests how far the two crystals would react in time, or whether this interface could be grown. Other faces, endings or oxygen contents can give very different values."], "caution": "Some of these results are doubtful; see the notes after them.", "substrate": {"formula": "Ti5Se4", "space_group": "I4/m", "lattice_lengths_A": [9.658, 9.658, 3.485], "face": "(100)", "cells_in_the_ending": 1, "outer_planes_before_relaxing": "Se, Ti at 0.8 Å, Ti at 1.4 Å, Se at 2.1 Å", "on_the_relaxed_bare_face": "each element's outermost atom lies at a depth of 0.0 Å for Se and 0.9 Å for Ti", "bare_work_function_eV": 3.47}, "film": {"formula": "Rh", "space_group": "Fm-3m", "lattice_lengths_A": [3.795, 3.795, 3.795], "face": "(111)", "cells_in_the_ending": 1, "outer_planes_before_relaxing": "Rh, Rh at 2.2 Å", "note": "The lattice lengths are the unstrained crystal's, and the bare levels the strained film's.", "bare_work_function_eV": 5.26}, "fit": "11 cells of Rh(111) on 2 of Ti₅Se₄(100), with [2-31] along [001], in 67.3 Å² and 120 atoms; the film is strained by +1.8% and −3.6% in the plane and +0.6% along its normal", "values": {"work_of_separation_J_per_m2": 2.36, "shortest_distance_across_A": 2.25, "contact_potential_eV": 1.78}, "standard_errors": {}, "definitions": {"work_of_separation_J_per_m2": "The energy to part the interface into two relaxed slabs, with the film still strained.", "shortest_distance_across_A": "The shortest distance between an atom of the substrate and one of the film.", "contact_potential_eV": "The film's work function less the substrate's, on the bare faces that join."}, "search": ["the learned potential PET-MAD, with D3's dispersion, relaxed 32 placings, and has a work of separation of 2.46 J/m² for this one", "Ti₅Se₄ ends, before relaxing and in one cell of its face, in Se, Ti at 0.8 Å, Ti at 1.4 Å, Se at 2.1 Å"], "other_endings": [], "bonding": "shortest distance across 2.25 Å (Rh–Ti, the film's atom first); contacts within 1.17 times their covalent radii and 0.7 Å of both atoms' shortest: Rh–Ti 19.3 per nm² at 2.25–2.96 Å, Rh–Se 8.9 per nm² at 2.37–2.68 Å", "structure": {"cell_A": [[6.969, 0.0, 0.0], [0.0, 9.658, 0.0], [0.0, 0.0, 40.32]], "symbols": "Se Ti Ti Se Ti Se Ti Ti Se Se Ti Ti Se Ti Se Ti Ti Se Se Ti Ti Se Ti Se Ti Ti Se Se Ti Ti Se Ti Se Ti Ti Se Se Ti Ti Se Ti Se Ti Ti Se Se Ti Ti Se Ti Se Ti Ti Se Rh Rh Rh Rh Rh Rh Rh Rh Rh Rh Rh Rh Rh Rh Rh Rh Rh Rh Rh Rh Rh Rh Rh Rh Rh Rh Rh Rh Rh Rh Rh Rh Rh Rh Rh Rh Rh Rh Rh Rh Rh Rh Rh Rh Rh Rh Rh Rh Rh Rh Rh Rh Rh Rh Rh Rh Rh Rh Rh Rh Rh Rh Rh Rh Rh Rh", "substrate_atoms": 54, "positions_from_the_learned_potential_A": [[1.74, 4.25, 6.55], [3.48, 5.9, 7.47], [6.97, 3.11, 8.08], [1.74, 7.45, 8.58], [1.74, 4.81, 9.21], [1.74, 2.14, 9.71], [3.48, 6.72, 10.41], [6.97, 3.56, 11.04], [3.48, 9.09, 11.37], [1.74, 5.39, 11.81], [1.74, 1.23, 12.12], [1.74, 7.79, 12.75], [3.48, 2.63, 13.43], [3.48, 0.0, 13.99], [3.48, 7.02, 14.54], [1.74, 1.87, 15.23], [1.74, 8.41, 15.87], [1.75, 4.31, 16.13], [3.48, 0.54, 16.6], [3.53, 6.12, 16.95], [0.0, 2.95, 17.48], [1.77, 7.46, 18.3], [1.76, 4.79, 18.68], [1.72, 2.13, 19.24], [4.03, 7.73, 20.92], [0.03, 3.39, 20.77], [1.93, 5.36, 20.99], [5.22, 4.25, 6.55], [6.96, 5.9, 7.47], [3.48, 3.11, 8.08], [5.22, 7.45, 8.58], [5.22, 4.81, 9.21], [5.22, 2.14, 9.71], [6.96, 6.72, 10.41], [3.48, 3.56, 11.04], [6.97, 9.09, 11.37], [5.22, 5.39, 11.81], [5.23, 1.23, 12.12], [5.23, 7.79, 12.75], [6.97, 2.63, 13.43], [6.97, 0.0, 13.99], [6.97, 7.02, 14.54], [5.23, 1.87, 15.23], [5.23, 8.4, 15.89], [5.24, 4.3, 16.13], [6.97, 0.54, 16.6], [6.95, 6.14, 16.96], [3.49, 2.96, 17.49], [5.24, 7.5, 18.37], [5.23, 4.81, 18.69], [5.24, 2.15, 19.27], [0.08, 6.99, 20.36], [3.44, 3.16, 20.83], [5.21, 5.26, 21.04], [6.37, 2.39, 33.77], [0.43, 1.24, 31.62], [5.89, 0.96, 29.45], [6.3, 2.43, 27.23], [0.36, 1.26, 25.04], [5.86, 1.01, 22.85], [1.3, 4.15, 33.77], [2.33, 2.99, 31.62], [0.82, 2.72, 29.45], [1.23, 4.2, 27.24], [2.27, 3.02, 25.11], [0.82, 2.73, 22.82], [3.83, 3.27, 33.77], [4.86, 2.11, 31.62], [3.36, 1.84, 29.45], [3.77, 3.3, 27.26], [4.8, 2.14, 25.04], [3.3, 1.85, 22.78], [0.66, 6.78, 33.77], [1.69, 5.63, 31.62], [0.19, 5.35, 29.45], [0.59, 6.85, 27.23], [1.6, 5.72, 25.06], [0.14, 5.45, 22.82], [3.2, 5.9, 33.77], [4.23, 4.75, 31.62], [2.72, 4.48, 29.45], [3.12, 5.96, 27.25], [4.17, 4.79, 25.14], [2.75, 4.46, 23.01], [5.73, 5.02, 33.77], [6.76, 3.87, 31.62], [5.26, 3.6, 29.45], [5.67, 5.07, 27.26], [6.72, 3.92, 25.08], [5.23, 3.56, 22.87], [0.03, 9.41, 33.77], [1.06, 8.26, 31.62], [6.53, 7.99, 29.45], [6.93, 9.45, 27.23], [0.98, 8.29, 24.92], [6.41, 8.09, 22.36], [2.56, 8.54, 33.77], [3.59, 7.38, 31.62], [2.09, 7.11, 29.45], [2.48, 8.59, 27.26], [3.49, 7.46, 25.09], [1.99, 7.28, 22.54], [5.1, 7.66, 33.77], [6.13, 6.5, 31.62], [4.62, 6.23, 29.45], [5.02, 7.72, 27.23], [6.07, 6.56, 25.08], [4.51, 6.4, 23.0], [1.93, 1.51, 33.77], [2.96, 0.36, 31.62], [1.46, 0.09, 29.45], [1.85, 1.56, 27.26], [2.87, 0.4, 25.09], [1.36, 0.16, 22.84], [4.47, 0.63, 33.77], [5.49, 9.14, 31.62], [3.99, 8.87, 29.45], [4.39, 0.67, 27.23], [5.44, 9.16, 25.0], [3.92, 9.0, 22.8]], "relaxed_positions_A": [[1.74, 4.25, 6.55], [3.48, 5.9, 7.47], [6.97, 3.11, 8.08], [1.74, 7.45, 8.58], [1.74, 4.81, 9.21], [1.74, 2.14, 9.71], [3.48, 6.72, 10.41], [6.97, 3.56, 11.04], [3.48, 9.09, 11.37], [1.74, 5.39, 11.81], [1.74, 1.23, 12.12], [1.74, 7.79, 12.75], [3.48, 2.63, 13.43], [3.48, 0.0, 13.99], [3.48, 7.02, 14.54], [1.74, 1.87, 15.23], [1.74, 8.38, 15.89], [1.72, 4.29, 16.14], [3.48, 0.54, 16.58], [3.5, 6.13, 16.96], [-0.03, 2.92, 17.51], [1.74, 7.44, 18.31], [1.73, 4.78, 18.7], [1.69, 2.12, 19.24], [4.04, 7.75, 20.98], [0.01, 3.4, 20.8], [1.9, 5.36, 21.02], [5.22, 4.25, 6.55], [6.96, 5.9, 7.47], [3.48, 3.11, 8.08], [5.22, 7.45, 8.58], [5.22, 4.81, 9.21], [5.22, 2.14, 9.71], [6.96, 6.72, 10.41], [3.48, 3.56, 11.04], [6.97, 9.09, 11.37], [5.22, 5.39, 11.81], [5.23, 1.23, 12.12], [5.23, 7.79, 12.75], [6.97, 2.63, 13.43], [6.97, 0.0, 13.99], [6.97, 7.02, 14.54], [5.23, 1.87, 15.23], [5.22, 8.38, 15.89], [5.22, 4.29, 16.14], [6.97, 0.54, 16.58], [6.93, 6.14, 16.98], [3.47, 2.94, 17.53], [5.22, 7.49, 18.39], [5.2, 4.81, 18.69], [5.21, 2.15, 19.31], [0.08, 6.99, 20.41], [3.36, 3.14, 20.89], [5.2, 5.26, 21.05], [6.39, 2.41, 33.82], [0.45, 1.25, 31.67], [5.92, 0.98, 29.49], [6.32, 2.45, 27.29], [0.38, 1.3, 25.08], [5.9, 1.03, 22.89], [1.32, 4.16, 33.82], [2.35, 3.01, 31.67], [0.85, 2.74, 29.49], [1.25, 4.21, 27.3], [2.3, 3.04, 25.17], [0.88, 2.74, 22.82], [3.86, 3.28, 33.82], [4.89, 2.13, 31.67], [3.38, 1.86, 29.49], [3.79, 3.32, 27.31], [4.82, 2.17, 25.09], [3.36, 1.86, 22.82], [0.69, 6.8, 33.82], [1.72, 5.64, 31.67], [0.22, 5.37, 29.49], [0.61, 6.87, 27.3], [1.63, 5.73, 25.13], [0.18, 5.45, 22.89], [3.22, 5.92, 33.82], [4.25, 4.76, 31.67], [2.75, 4.49, 29.49], [3.14, 5.98, 27.31], [4.2, 4.81, 25.17], [2.77, 4.51, 23.05], [5.76, 5.04, 33.82], [6.79, 3.89, 31.67], [5.28, 3.61, 29.49], [5.69, 5.09, 27.31], [6.75, 3.93, 25.12], [5.25, 3.6, 22.89], [0.06, 9.43, 33.82], [1.09, 8.28, 31.67], [6.55, 8.0, 29.49], [6.94, 9.48, 27.28], [1.0, 8.31, 25.0], [6.47, 8.11, 22.43], [2.59, 8.55, 33.82], [3.62, 7.4, 31.67], [2.12, 7.13, 29.49], [2.5, 8.61, 27.3], [3.53, 7.47, 25.13], [2.05, 7.26, 22.6], [5.13, 7.67, 33.82], [6.15, 6.52, 31.67], [4.65, 6.25, 29.49], [5.04, 7.74, 27.28], [6.11, 6.57, 25.14], [4.59, 6.39, 23.05], [1.96, 1.53, 33.82], [2.99, 0.37, 31.67], [1.48, 0.1, 29.49], [1.87, 1.57, 27.31], [2.89, 0.41, 25.13], [1.41, 0.16, 22.91], [4.49, 0.65, 33.82], [5.52, 9.15, 31.67], [4.02, 8.88, 29.49], [4.41, 0.7, 27.29], [5.46, 9.19, 25.06], [3.97, 9.01, 22.84]], "largest_force_eV_per_A": 0.052}, "notes_on_the_results": {"warnings": ["The joined cell has rearranged, moving an atom of Ti in Ti₅Se₄ by 1.5 Å, and another search could end elsewhere."]}, "run_times": ["structure search with the learned potential PET-MAD and D3 (120 atoms): 167 s on 16 vCPUs (AMD EPYC).", "r²SCAN+rVV10 relaxation of a slab in our DFT code, 3 runs (54 to 120 atoms): 57 to 259 s each on 16 vCPUs (Intel Xeon).", "r²SCAN+rVV10 single point of a slab in our DFT code (120 atoms): 248 s on 60 vCPUs (Intel Xeon).", "r²SCAN+rVV10 single point of a slab in our DFT code, 2 runs (54 to 66 atoms): 69 to 143 s each on 16 vCPUs (Intel Xeon)."]}